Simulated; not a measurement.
{"material": "amorphous SiO₂/largely crystalline HfO₂ with an oxide layer of 50% Nb and 50% Sc", "family": "dipole layers between amorphous silica and largely crystalline hafnia", "design": {"dopant": "Sc", "codopant": "Nb", "share": 50}, "added_cations_1e14_per_cm2": {"Nb": 3.63, "Sc": 3.63}, "method": "Learned potentials made this structure. NEP89 quenched the two films, and PET-MAD relaxed them, and then, with every mass set to 25 u, melted the middle of the stack at 5000 K, held it at 3200 K for 4.5 ps, cooled it to 1400 K in 9 ps and then to 100 K, and relaxed it. r²SCAN at 500 eV (PAW, Γ point, dipole correction) then relaxed it for up to 12 steps, towards 0.12 eV/Å. Atoms tagged 0 stayed where the potentials put them, and those tagged 2 moved as one body. The undoped stacks' and crystalline oxides' values were calculated beforehand in the DFT code, with the same PAW files. A threshold shift is the vacuum step of a blank, which is the same stack with a layer of HfO₂, less this stack's.", "check_against_measurements": "This method missed its check: for six elements, differences between mean shifts were 0.32 V off, where 0.25 was allowed and predicting no change gives 0.44. That supports a large change's direction, and not its size. The other quantities are unchecked. No measured shift was compared for Nb. Measured with Sc alone, in other stacks: −0.05 V for a whole film of its oxide, with fixed charge taken out (Adachi et al., ECS Transactions 11(4), 157, 2007).", "limits": "There is no silicon channel, gate metal or fixed charge, and the layer was put at the interface by hand. The potentials have no explicit long-range electrostatics. PET-MAD's energies favour large dipoles more than r²SCAN's do, so it probably exaggerates differences between layers. The slab's free faces can set its gap. The melt's height is fixed by an assumed volume for each oxide, which the added thickness mostly repeats.", "note": "This is one small glass. Its step scatters from glass to glass by 0.6 to 1.2 V, depending on the layer, so only the mean of many is a prediction. A state's shares are as the DFT code divides it among the atoms, and another division would give other shares.", "zero_of_the_shifts": "The blank only adds HfO₂ to HfO₂, which should shift nothing, yet its vacuum step lies 0.26 ± 0.05 V from that of the stack with no layer, for an unknown cause. So the zero of these shifts is unsure by about that much, and those from the blank were mostly more negative than the measured ones. This layer's mean shift is negative from the blank and positive from the stack with no layer, so the calculation doesn't show which way it moves a threshold.", "threshold_shift_of_all_cells_V": {"mean": -0.1, "standard_error": 0.065, "cells": 128, "mean_from_the_stack_with_no_layer": 0.164}, "r2SCAN": {"vacuum_step_hafnia_less_silica_eV": -0.877, "slab_gap_eV": 3.692, "highest_filled_state_shares": {"O": 0.96, "Si": 0.02, "Hf": 0.01, "Sc": 0.01, "Nb": 0.0}, "lowest_empty_state_shares": {"O": 0.31, "Si": 0.01, "Hf": 0.05, "Sc": 0.01, "Nb": 0.62}, "threshold_shift_V": -0.711, "largest_force_left_eV_per_angstrom": 0.29, "dopants": {"Nb": {"effective_coordination_number": 4.54, "oxygen_bond_angstrom": 1.928, "share_of_its_oxygens_on_Si": 0.2, "share_of_its_oxygens_on_Hf": 0.7}, "Sc": {"effective_coordination_number": 4.49, "oxygen_bond_angstrom": 2.023, "share_of_its_oxygens_on_Si": 0.53, "share_of_its_oxygens_on_Hf": 0.47}}, "Si_O_Si_bridges": 40, "oxygens_on_one_Si": 16, "O_O_bonds": 0}, "structure_from_the_learned_potentials": {"cell_angstrom": [10.5, 10.5, 29.0], "elements": "O Si O O Si O O O O O O O Si Si O O Si Si O O Si O O O O O O Si Si O Si Si O Si Si Si O Si O O O Si Si O O O O O Si Si O O Si Si O O O O O O Si O O O O Si O O O O Si O O O O Hf O O Hf O O O O O O O Hf O O O O O O Hf O O O O Hf O O O Hf Hf O O Hf Hf O O O O O O O O Hf O Hf O Hf Hf O Hf O Hf O Hf O Hf Hf O Hf O O Hf O Hf Hf O O Hf O Hf O Sc O O Nb Sc O O O O Nb O O O Sc O O O O Nb Sc O O Nb", "tags": "111010100010011100000100100111111011000101011111000100100001010010110010122222112211112221212122112212111122211111121222122221212111212122211211111111111111111111111111", "positions_angstrom": [[2.199, 6.669, 9.382], [8.107, 7.029, 13.762], [1.668, 2.218, 12.131], [10.174, 3.996, 5.211], [4.483, 1.651, 11.024], [6.128, 1.006, 5.689], [5.884, 1.42, 10.29], [4.032, 7.667, 8.312], [0.287, 7.834, 7.527], [8.171, 8.088, 7.877], [3.305, 1.699, 9.95], [9.475, 1.37, 5.602], [5.433, 10.312, 6.583], [2.857, 5.079, 9.328], [9.594, 8.538, 9.915], [7.65, 9.797, 11.248], [9.619, 8.668, 8.277], [2.504, 10.096, 6.845], [2.319, 4.42, 5.59], [2.261, 8.677, 6.043], [0.765, 8.012, 5.983], [7.23, 7.272, 10.008], [1.303, 0.606, 6.472], [10.314, 9.224, 5.372], [6.485, 7.103, 14.149], [5.412, 8.695, 6.266], [7.575, 3.194, 5.513], [9.344, 2.08, 16.155], [3.329, 9.572, 12.291], [4.191, 5.122, 10.265], [5.448, 5.873, 14.154], [9.186, 2.256, 10.189], [9.677, 3.795, 9.789], [4.936, 7.294, 7.008], [4.216, 4.569, 11.795], [1.503, 3.84, 11.789], [6.409, 2.52, 7.816], [6.594, 1.3, 8.877], [6.242, 6.45, 7.455], [1.759, 4.18, 10.157], [8.523, 5.543, 8.435], [8.224, 8.299, 10.862], [10.264, 0.127, 6.256], [8.146, 1.437, 9.251], [0.147, 4.229, 12.504], [1.518, 8.446, 18.926], [6.025, 4.513, 14.878], [4.023, 5.714, 17.912], [9.132, 2.937, 5.92], [0.816, 5.0, 5.843], [6.099, 10.469, 8.066], [1.781, 10.114, 12.309], [6.217, 2.586, 6.19], [9.75, 4.507, 8.309], [8.514, 7.662, 12.306], [9.269, 3.171, 7.524], [0.504, 5.069, 7.441], [4.152, 6.164, 6.132], [0.719, 6.55, 5.279], [3.253, 8.732, 10.8], [3.755, 4.588, 6.362], [8.718, 0.608, 16.216], [2.544, 9.824, 8.437], [3.454, 4.271, 7.926], [1.304, 2.606, 18.088], [7.463, 6.754, 8.448], [4.668, 3.019, 11.871], [6.629, 1.819, 13.585], [3.888, 0.28, 6.442], [4.923, 3.544, 5.864], [2.913, 8.197, 9.299], [9.679, 10.195, 7.719], [3.683, 7.984, 16.809], [2.883, 2.416, 21.769], [0.157, 2.407, 21.964], [4.287, 7.657, 22.259], [2.915, 0.659, 23.72], [8.167, 0.659, 23.72], [0.116, 7.515, 17.805], [7.193, 0.447, 18.773], [0.151, 5.904, 21.968], [8.161, 4.158, 23.734], [7.272, 9.843, 14.094], [6.522, 5.623, 18.504], [2.273, 4.313, 16.149], [6.943, 7.844, 19.59], [9.534, 4.154, 22.259], [2.911, 4.156, 23.729], [0.476, 0.652, 23.778], [8.526, 2.999, 15.112], [2.874, 5.902, 21.772], [6.232, 2.696, 17.002], [8.124, 5.902, 21.773], [8.111, 6.175, 19.656], [8.134, 2.418, 21.773], [0.158, 9.402, 21.96], [4.029, 6.157, 14.908], [3.932, 7.465, 20.027], [1.625, 2.407, 23.351], [8.164, 7.655, 23.724], [8.85, 7.832, 14.965], [5.722, 7.662, 23.789], [3.807, 9.645, 15.672], [8.213, 2.131, 19.522], [3.767, 8.964, 13.715], [1.445, 5.838, 18.243], [4.287, 4.158, 22.258], [6.876, 2.41, 23.356], [5.404, 9.406, 21.967], [4.072, 4.191, 20.067], [6.321, 2.776, 19.52], [6.444, 8.315, 16.838], [3.856, 2.564, 17.99], [9.413, 5.869, 18.071], [1.671, 0.57, 19.898], [0.472, 7.655, 23.784], [5.36, 4.017, 18.363], [5.727, 0.658, 23.781], [9.539, 7.653, 22.256], [5.72, 4.158, 23.788], [5.341, 7.565, 18.264], [4.293, 0.66, 22.255], [2.912, 7.655, 23.726], [6.871, 5.907, 23.359], [5.408, 2.411, 21.966], [5.314, 0.872, 18.237], [5.4, 5.91, 21.973], [2.59, 2.379, 19.702], [2.882, 9.405, 21.771], [2.83, 5.783, 19.714], [7.937, 9.262, 15.993], [9.14, 4.106, 20.014], [1.624, 9.402, 23.351], [1.457, 4.138, 20.097], [8.134, 9.405, 21.772], [0.122, 4.199, 18.567], [0.47, 4.154, 23.785], [9.544, 0.654, 22.254], [6.874, 9.407, 23.353], [4.151, 0.93, 20.054], [9.326, 0.638, 20.17], [1.62, 5.902, 23.355], [9.498, 7.62, 20.077], [2.391, 2.164, 16.395], [9.162, 8.85, 17.678], [8.345, 9.379, 19.598], [0.427, 2.06, 15.59], [2.919, 0.172, 17.571], [2.742, 6.098, 16.313], [8.922, 3.726, 13.242], [5.228, 5.498, 12.605], [1.19, 7.154, 16.106], [2.744, 4.657, 12.47], [2.396, 0.498, 15.079], [5.891, 2.653, 15.127], [4.784, 9.468, 18.768], [4.3, 0.354, 12.012], [8.495, 2.347, 11.682], [1.02, 0.99, 13.654], [9.23, 2.738, 17.73], [9.603, 0.539, 13.323], [5.315, 0.329, 16.21], [10.487, 1.324, 10.111], [2.808, 9.734, 19.342], [1.71, 0.78, 10.532], [8.4, 5.48, 13.648], [4.08, 2.571, 15.152], [7.847, 0.461, 12.788]]}, "structure_after_r2SCAN": {"cell_angstrom": [10.5, 10.5, 29.0], "elements": "O Si O O Si O O O O O O O Si Si O O Si Si O O Si O O O O O O Si Si O Si Si O Si Si Si O Si O O O Si Si O O O O O Si Si O O Si Si O O O O O O Si O O O O Si O O O O Si O O O O Hf O O Hf O O O O O O O Hf O O O O O O Hf O O O O Hf O O O Hf Hf O O Hf Hf O O O O O O O O Hf O Hf O Hf Hf O Hf O Hf O Hf O Hf Hf O Hf O O Hf O Hf Hf O O Hf O Hf O Sc O O Nb Sc O O O O Nb O O O Sc O O O O Nb Sc O O Nb", "tags": "111010100010011100000100100111111011000101011111000100100001010010110010122222112211112221212122112212111122211111121222122221212111212122211211111111111111111111111111", "positions_angstrom": [[2.176, 6.677, 9.334], [8.116, 7.006, 13.634], [1.654, 2.271, 11.968], [10.174, 3.996, 5.211], [4.547, 1.666, 10.94], [6.128, 1.006, 5.689], [6.008, 1.407, 10.337], [4.032, 7.667, 8.312], [0.287, 7.834, 7.527], [8.171, 8.088, 7.877], [3.46, 1.721, 9.778], [9.475, 1.37, 5.602], [5.433, 10.312, 6.583], [2.901, 5.122, 9.291], [9.625, 8.492, 9.896], [7.662, 9.808, 11.046], [9.619, 8.668, 8.277], [2.504, 10.096, 6.845], [2.319, 4.42, 5.59], [2.261, 8.677, 6.043], [0.765, 8.012, 5.983], [7.205, 7.258, 9.99], [1.303, 0.606, 6.472], [10.314, 9.224, 5.372], [6.525, 7.101, 14.142], [5.412, 8.695, 6.266], [7.575, 3.194, 5.513], [9.687, 2.228, 15.749], [3.381, 9.556, 12.123], [4.248, 5.217, 10.212], [5.6, 5.775, 14.092], [9.3, 2.193, 9.981], [9.714, 3.793, 9.774], [4.936, 7.294, 7.008], [4.32, 4.596, 11.715], [1.59, 3.913, 11.708], [6.409, 2.52, 7.816], [6.594, 1.3, 8.877], [6.242, 6.45, 7.455], [1.834, 4.184, 10.083], [8.523, 5.543, 8.435], [8.224, 8.295, 10.779], [10.264, 0.127, 6.256], [8.177, 1.403, 9.138], [0.266, 4.465, 12.352], [1.98, 8.764, 18.524], [6.057, 4.529, 15.074], [4.476, 5.803, 17.438], [9.132, 2.937, 5.92], [0.816, 5.0, 5.843], [6.099, 10.469, 8.066], [1.843, 10.112, 12.067], [6.217, 2.586, 6.19], [9.75, 4.507, 8.309], [8.511, 7.714, 12.224], [9.269, 3.171, 7.524], [0.504, 5.069, 7.441], [4.152, 6.164, 6.132], [0.719, 6.55, 5.279], [3.378, 8.671, 10.714], [3.755, 4.588, 6.362], [9.034, 0.771, 15.867], [2.544, 9.824, 8.437], [3.454, 4.271, 7.926], [1.664, 2.473, 17.806], [7.463, 6.754, 8.448], [4.707, 3.035, 11.753], [6.763, 1.924, 13.288], [3.888, 0.28, 6.442], [4.923, 3.544, 5.864], [2.898, 8.191, 9.258], [9.679, 10.195, 7.719], [4.034, 8.03, 16.458], [3.543, 2.541, 21.256], [0.817, 2.533, 21.451], [4.947, 7.782, 21.746], [3.575, 0.784, 23.207], [8.827, 0.785, 23.208], [0.494, 7.759, 17.556], [7.569, 0.726, 18.511], [0.811, 6.029, 21.455], [8.821, 4.284, 23.222], [7.347, 9.906, 13.861], [7.033, 5.882, 17.829], [2.14, 4.494, 16.193], [7.442, 7.935, 19.146], [10.194, 4.28, 21.747], [3.571, 4.281, 23.217], [1.136, 0.778, 23.266], [8.921, 3.074, 14.637], [3.534, 6.027, 21.259], [6.674, 2.586, 16.597], [8.784, 6.027, 21.261], [8.62, 6.218, 19.114], [8.794, 2.543, 21.261], [0.818, 9.528, 21.447], [4.063, 6.103, 14.572], [4.483, 7.623, 19.552], [2.285, 2.532, 22.839], [8.824, 7.78, 23.212], [9.019, 7.758, 14.74], [6.382, 7.787, 23.276], [4.091, 9.68, 15.344], [8.811, 2.373, 19.074], [3.885, 8.884, 13.48], [1.921, 6.251, 18.004], [4.947, 4.284, 21.746], [7.536, 2.535, 22.843], [6.064, 9.532, 21.454], [4.712, 4.305, 19.559], [7.127, 3.431, 19.046], [6.75, 8.771, 16.47], [4.323, 2.722, 17.509], [9.914, 6.0, 17.557], [2.291, 0.71, 19.642], [1.132, 7.781, 23.271], [5.928, 4.2, 17.724], [6.387, 0.784, 23.269], [10.199, 7.778, 21.743], [6.38, 4.284, 23.275], [5.828, 7.677, 17.831], [4.953, 0.785, 21.742], [3.572, 7.78, 23.214], [7.531, 6.033, 22.846], [6.068, 2.536, 21.454], [5.728, 0.974, 17.741], [6.06, 6.035, 21.46], [3.154, 2.501, 19.235], [3.542, 9.531, 21.258], [3.437, 5.865, 19.251], [8.349, 9.401, 15.609], [9.85, 4.267, 19.533], [2.284, 9.528, 22.839], [2.103, 4.274, 19.489], [8.794, 9.531, 21.259], [0.799, 4.367, 17.915], [1.13, 4.279, 23.273], [10.204, 0.78, 21.741], [7.534, 9.532, 22.841], [4.774, 1.099, 19.575], [9.878, 0.768, 19.658], [2.28, 6.028, 22.843], [10.023, 7.715, 19.546], [2.667, 2.059, 16.098], [9.539, 9.061, 17.285], [8.732, 9.598, 19.152], [0.766, 2.107, 15.217], [3.406, 0.343, 17.176], [2.924, 6.27, 16.038], [9.022, 3.836, 12.85], [5.462, 5.346, 12.54], [1.49, 7.417, 15.768], [2.856, 4.684, 12.395], [2.571, 0.392, 14.789], [5.898, 2.524, 14.826], [5.209, 9.589, 18.297], [4.296, 0.394, 11.926], [8.716, 2.226, 11.514], [1.112, 0.936, 13.455], [9.694, 2.985, 17.231], [9.731, 0.334, 13.081], [5.521, 0.61, 15.616], [10.624, 1.334, 9.752], [3.35, 9.827, 19.071], [1.821, 0.861, 10.35], [8.23, 5.457, 13.378], [4.08, 2.684, 14.694], [7.982, 0.48, 12.542]]}, "run_times": ["melt and quench of 2 cells with the learned potential PET-MAD, 64 runs (168 atoms): 2,104 to 5,550 s each on 4 vCPUs (AMD EPYC, Intel Xeon).", "r²SCAN relaxation, 128 runs (168 atoms): 101 to 1,248 s each on 16 vCPUs (AMD EPYC, Intel Xeon).", "HSE06 single point, 4 runs (168 atoms): 422 to 907 s each on 16 vCPUs (AMD EPYC, Intel Xeon)."]}